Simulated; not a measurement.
{"formula": "MgInVO4", "space_group": "P4_122", "property": "lattice thermal conductivity", "of": {"temperature_K": 300}, "method": {"name": "the phonons' Boltzmann equation with three-phonon, four-phonon and isotope scattering but none by spins, and wave-like tunnelling between branches, on forces from r²SCAN+U", "program": "The DFT code, phono3py 4.13 and FourPhonon 1.3, with our own scripts for the force constants", "known_error": "In our test of r²SCAN near 300 K on 44 crystals that are bonded in three dimensions, it lay typically 13% above single crystals' measured values and 50% above polycrystals', and one in ten was off by a factor of 2. None of those was a metal or a magnet, or held hydrogen."}, "notes": ["The conductivity is a mean over directions, for the perfect lattice as it is at 0 K, whether or not that survives to this temperature.", "The force constants were fitted to the forces in 50 randomly displaced supercells, with Born charges found by perturbation theory with PBEsol+U, on the crystal as relaxed in that, with a U of 2.4 eV on V.", "The forces are those of the antiferromagnetic state that was calculated, at 0 K. Heat that the spins carry is left out, and so is their scattering of phonons. That scattering would lower the lattice's part, above all where the spins are disordered. In our test at 300 K, MnF₂, MnO and MnTe, and NiO and Fe₂O₃ with a U, came out at 0.7 to 1.4 times their measured conductivities, but Cr₂O₃ at 3.4 times.", "The strongest bonds set the cubic forces' share, which says little of a loosely held atom.", "The carriers' medians are weighted by the heat that each mode carries, and that of the free path needn't be the product of the other two. These medians follow whichever modes still carry the heat, so more scattering can raise them.", "Branches are counted from the lowest at each wavevector.", "The phonons' mesh has 245 wavevectors, and a listed mode's share of the heat is that of all its equivalent wavevectors together. The modes nearest Γ also stand for the longer waves that the mesh misses, so their shares, and those of the lowest frequencies, depend on the mesh.", "Tunnelling between branches is in the conductivity, and is left out of the shares of the heat and of the medians.", "The crystal is taken as perfectly ordered, and any mixing of its elements on one kind of site, as in a solid solution, would usually lower the conductivity, and greatly if their masses differ widely.", "An element's sites are numbered in the order in which the structure lists them.", "The heat capacity and the diffusivity too are the vibrations' alone.", "Wavevectors q are in the reciprocal axes of the conventional cell.", "The remaining notes are on the crystal's structure and ground state.", "In our tests on oxides, the gap in r²SCAN with a U missed measured ones by 0.5 eV on average, and was about as often too wide as too narrow.", "r²SCAN+U can choose the wrong magnetic order, or give one to a crystal that really has none."], "values": {"conductivity_W_per_m_K": 17, "conductivity_by_axis_W_per_m_K": {"a": 17, "b": 17, "c": 18}, "isotopically_pure_conductivity_W_per_m_K": 17, "conductivity_in_100_nm_grains_W_per_m_K": 8.4, "frequency_below_which_heat_is_carried_in_100_nm_grains_cm-1": {"50%": 91, "90%": 242}, "percent_of_heat_by_the_lowest_three_branches_in_100_nm_grains": 56, "lattice_thermal_diffusivity_mm2_per_s": 6.4, "isochoric_heat_capacity_MJ_per_m3_K": 2.73, "heat_carriers": {"median_free_path_nm": 120, "median_speed_km_per_s": 3.5, "median_lifetime_ps": 29, "percent_of_heat_capacity_that_carries_half_the_heat": 0.65}, "frequency_below_which_heat_is_carried_cm-1": {"50%": 70, "90%": 177}, "percent_of_heat_by_frequency_cm-1": {"0 to 50": 27, "50 to 75": 27, "75 to 100": 23, "100 to 125": 10, "125 to 150": 2, "150 to 175": 1, "175 to 200": 1, "200 to 225": 2, "225 to 250": 2, "over 250": 4}, "percent_of_heat_by_branch": {"1": 20, "2": 33, "3": 23, "4": 5, "5": 3, "6": 1, "7 to 84": 15}, "modes_that_carry_the_most_heat": [{"branch": 2, "at": "q = (1/7, 0, 0)", "equivalent_wavevectors": 4, "frequency_cm-1": 31, "speed_km_per_s": 3.9, "lifetime_ps": 180, "percent_of_heat": 6.4}, {"branch": 3, "at": "q = (1/7, 0, 0)", "equivalent_wavevectors": 4, "frequency_cm-1": 57, "speed_km_per_s": 7.0, "lifetime_ps": 51, "percent_of_heat": 5.8}, {"branch": 3, "at": "q = (1/7, 0, 1/5)", "equivalent_wavevectors": 8, "frequency_cm-1": 78, "speed_km_per_s": 6.7, "lifetime_ps": 32, "percent_of_heat": 5.7}, {"branch": 1, "at": "q = (0, 0, 1/5)", "equivalent_wavevectors": 2, "frequency_cm-1": 29, "speed_km_per_s": 3.9, "lifetime_ps": 220, "percent_of_heat": 3.7}, {"branch": 2, "at": "q = (0, 0, 1/5)", "equivalent_wavevectors": 2, "frequency_cm-1": 30, "speed_km_per_s": 3.8, "lifetime_ps": 230, "percent_of_heat": 3.6}, {"branch": 2, "at": "q = (1/7, 1/7, 1/5)", "equivalent_wavevectors": 8, "frequency_cm-1": 55, "speed_km_per_s": 3.9, "lifetime_ps": 60, "percent_of_heat": 3.2}, {"branch": 3, "at": "q = (1/7, 1/7, 1/5)", "equivalent_wavevectors": 8, "frequency_cm-1": 91, "speed_km_per_s": 5.9, "lifetime_ps": 22, "percent_of_heat": 2.7}, {"branch": 1, "at": "q = (1/7, 1/7, 0)", "equivalent_wavevectors": 4, "frequency_cm-1": 43, "speed_km_per_s": 3.8, "lifetime_ps": 82, "percent_of_heat": 2.3}], "heat_capacity_weighted_anharmonic_linewidth_percent_of_frequency": 1.2, "cubic_forces_at_classical_thermal_displacements_percent_of_harmonic": 17, "four_phonon_percent_of_heat_carrying_phonons_scattering": 3, "tunnelling_percent_of_conductivity": 3}, "structure": {"cell": {"a": 6.079, "c": 8.731}, "sites": [["Mg", "4a", 0, 0.2499, 0], ["In", "4c", 0.2484, 0.2484, 0.375], ["V", "4b", 0.5, 0.2506, 0], ["O", "8d", 0.0281, 0.2583, 0.7604], ["O", "8d", 0.2572, 0.4765, 0.987]], "relaxed_in": "r²SCAN+U (U = 1 eV on V)", "starting_structure": "a calculated one from the Open Quantum Materials Database"}, "ground_state": {"method": "r²SCAN+U", "program": "dft", "energy_above_hull_meV_per_atom": 21, "magnetic_order": "antiferromagnetic"}, "notes_on_the_results": {"notes": ["The conductivity would be 3% higher without four-phonon scattering, and unchanged in the relaxation-time approximation.", "Our own correction for the longest sound waves, which phono3py's mesh samples poorly, gives 17% of the conductivity.", "The grains' walls are taken to scatter every phonon. The conductivity in grains includes 0.57 W/(m K) of tunnelling, which was calculated again with the walls' scattering added to the modes' widths.", "Tunnelling isn't calculated again for the mean values without four-phonon scattering and with one isotope of each element, but is held at 0.56 W/(m K).", "By the fitted force constants, the lowest optical mode at Γ is 109 cm⁻¹, moving the atoms mostly perpendicular to c, with 71% of its kinetic energy on In, 12% on O and 12% on V; and the lowest mode of the waves that double the cell, at X, is 70 cm⁻¹, moving the atoms mostly perpendicular to c, with 56% of its kinetic energy on In, 21% on V and 19% on O (11% on O2). A mode can be low because its atoms are heavy, so these shares needn't show which atom is held most loosely.", "A separate calculation of its harmonic spectrum, by frozen waves, found no imaginary mode at its own wavevectors."]}, "run_times": {"this_property": ["Drawing of randomly displaced supercells: 3 s on 4 vCPUs (Intel Xeon).", "r²SCAN+U single point, 54 runs (spin-polarised): from 84 s (84 atoms, 2×2×2 k-mesh) to 24 min (140 atoms, 2×2×2 k-mesh) on 16 vCPUs (Intel Xeon), summing to 5.2 h.", "PBEsol+U single point, 2 runs (28 atoms, 36 k-points, spin-polarised): 40 to 47 s each on 4 vCPUs (Intel Xeon).", "PBEsol+U single point, 2 runs (28 atoms, spin-polarised): 53 s (108 k-points) and 74 s (256 k-points) on 16 vCPUs (Intel Xeon).", "PBEsol+U search for the lowest filling of the orbitals (28 atoms, 8 k-points, spin-polarised, light settings): 2.4 min on 4 vCPUs (Intel Xeon).", "PBEsol+U relaxation, 2 runs (28 atoms, spin-polarised): 29 s (64 k-points, 2 steps) and 30 s (36 k-points, 5 steps) on 16 vCPUs (Intel Xeon).", "PBEsol+U single point with band energies, 2 runs (28 atoms, 108 k-points, spin-polarised): 27 s (bands at 12 k-points) and 90 s (bands at 104 k-points) on 16 vCPUs (Intel Xeon).", "PBEsol+U DFPT permittivity and Born charges with their ground state (28 atoms, 72 k-points, 144-point k-mesh for the field's response in a reduced basis, spin-polarised): 9.1 min on 32 vCPUs (Intel Xeon).", "phono3py and FourPhonon, phonon Boltzmann transport with three-phonon scattering and randomly sampled four-phonon processes, after a fit of force constants to given forces (28 atoms, 245 three-phonon q-points): 4.5 min on 16 vCPUs (AMD EPYC).", "Together these used 91 vCPU-hours."]}}